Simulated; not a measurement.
{"property": "capture of carriers at a defect's level", "host": "crystalline InGaZnO₄, with Ga and Zn ordered in rows", "formula": "InGaZnO4", "space_group": "P2/m", "defect": "Li on a site of Zn next to W on a site of In", "symbol": "Li_Zn–W_In", "level": "(+2/+1)", "lies_on": "site 1 of In's 2 kinds (6 O at a mean 2.19 Å in the crystal)", "method": "Every value is calculated by DFT, and not measured, in our plane-wave PAW DFT code. Each is under its method's name: the screened hybrid HSE06; DD-r²SCAN, which is r²SCAN with a share of 1/ε∞ = 0.247 of unscreened exact exchange; the middle-range hybrid HISS; or plain r²SCAN, whose gap is too narrow. The cell has 168 sites, on r²SCAN's lattice, with one mean-value k-point and smooth cutoffs centred on 510 eV (HSE06 and HISS) and 540 eV (DD-r²SCAN and r²SCAN). Each charge's start came from a search of many sites, shapes and spins in r²SCAN and HSE06, on an earlier build. HSE06 relaxed those starts. To find two states that a downhill path joins, one charge's structure is then given the other charge and relaxed. Each method relaxed both states at those spins, and followed each along the line through the minima, with closed shells kept unpolarised. Lower electronic states were searched for at both minima's structures, and not at the other points. The points take a looser SCF tolerance than the default, which moved a test's energy by under 0.2 meV. Where the carrier leaves its orbital on the defect, the difference of the two curves is extended as a straight line. Levels have Kumagai and Oba's correction (Phys. Rev. B 89, 195205), and count from that method's own band edges. The ions beyond the cell are added, as a second vibration that a point charge displaces, to the relaxation energies, Huang–Rhys factors, light, barriers and cross-sections. Cross-sections follow Alkauskas, Yan and Van de Walle (Phys. Rev. B 90, 075202), on each method's anharmonic curves. All take HSE06's electron–phonon coupling with the bands within 26 meV of the edge, uncorrected for the cell's charge, and a point charge's Sommerfeld factor at HSE06's harmonic mean mass. That analysis is by our own code. There is no spin–orbit coupling, dispersion term, vibrational entropy or narrowing of the gap by vibrations.", "lab_check": {"result": "This kind missed most of the marks that were set before it was compared with measurements. Only its levels passed. The figures are HSE06's, mostly for Si, Ge and GaN, and no gate oxide or silicon nitride was checked.", "levels": "Passed in HSE06 and DD-r²SCAN, and missed in the other two. 55 of 57 were found, and missed by 0.13 eV on average (10% of the gap), and by up to 0.67. DD-r²SCAN's missed by 0.13, HISS's by 0.18 and r²SCAN's by 0.28. Differences within a host missed by 0.14 eV, which is 90% of their mean size, though those over 0.2 eV had the right sign in 93% of pairs. The only three in oxides (Ga₂O₃ and ZnO) were all about 0.4 eV too shallow (34 to 71% of their depth). HSE06's gaps of GaN and AlN are 8% too narrow, and the other hybrids' 5 to 16% too wide. Oxides' gaps may be further off.", "relaxation_energies": "Missed. 20 were too large by 0.17 eV on average (53% of the measured mean), as an offset and not a factor, and the other hybrids' were larger still. In GaN about 0.07 eV of that comes from how the measured ones are defined. Changes within a host were good to 28%, and those over 0.1 eV had the right sign in 96% of pairs. Ten phonon energies were 37% too low, largely as they leave out the ions beyond the cell.", "light": "Missed. All 16 energies were too low, by 0.45 eV on average (17%; DD-r²SCAN's missed by 12% and HISS's by 11%) and by up to 1.3 in ZnO, though changes over 0.2 eV within a host all had the right sign. Ten widths in GaN were within 11% on average, but their order was unreliable.", "cross_sections": "Missed badly. 30 of 44 got a value. The 16 that release under three times their relaxation energy were off by a median factor of 10, and by up to 10⁵. The other 14 were off by a median factor of about 6,000, and by up to 10¹⁰ or more, nearly all too low, as were all 7 at attractive centres.", "barriers": "Missed. The cross-sections' own had a value for only 11, which missed by 0.02 eV on average, or as much as their size. Of the 16 classical barriers on the curves, 8 were under 0.1 eV, and the rest were 0.12 to 2.3 eV. So a high barrier or a small cross-section here doesn't show that the real capture is slow."}, "known_error": "A random sample, of 69 levels of 25 defects, was repeated in HSE06 in a cell about twice as large, at one k-point. In gaps over 2 eV the levels moved by 0.3% of the gap on average, the relaxation energies by 1.5% of their mean and the barriers by 5% of theirs. In narrower gaps those were 1.3%, 7% and 27%, the last mostly in a few cases. Cross-sections typically moved under twofold, but at worst by over 10⁵ (in Ge). By the later, fuller set of those repeats, about one in nine distances between the minima, and one in seven Huang–Rhys factors, moved by 10% or more. Searching 26 crossings in all coordinates changed their barriers by about 20% of their mean, and lowered 5 by over 0.1 eV. In a small cell, VASP's HSE06 repeated 172 sums of the two relaxation energies to 0.3% of their mean in the wider gaps, and to 0.5% in the narrower. In one more it ended in another electronic state, and was 55% higher. A barrier that rests on an extended curve is rough. Searching 61 defects again, with three times the random moves, found a lower state at 7 of their 183 stable charges (4%).", "definitions": "Q is the mass-weighted distance along the straight line from the higher charge's minimum (x = 0) to the lower's (x = 1). A charge's relaxation energy is its energy at the other's structure above its own minimum. Its phonon energy is from the cell's curvature along Q about that minimum, and its Huang–Rhys factor counts the phonons in its relaxation. A barrier on the curves is the least classical energy at which the two states meet, with the carrier at its band's edge. Tunnelling or a crossing off the line can make a real activation energy far lower, and a repulsive centre's field adds to it. Marcus's is (released − λ)²/4λ, for the mean relaxation energy λ, where the two are within twofold. A capture is inverted if it releases more than the final charge's relaxation energy. Light's energies are vertical ones, between the level and that band's edge. They're given where they lie in the gap and both charges keep the carrier on the defect, and don't show that it glows. A width is at half height, for a Gaussian. It takes one vibration along the line for all those in the cell, and so is narrower than they would give wherever soft and stiff ones both take part. A cross-section is for direct capture by many phonons alone, into one final structure, and is the coefficient over √(3kT/m), with the density-of-states mass. It leaves out capture through excited or hydrogen-like states, other vibrations, Auger capture and light, so a real one can be far larger. The carrier is taken to be in its band, though many oxides trap holes by themselves. A host's atom between the sites, with an empty site beside it, has sometimes just swung aside by about 1 Å, with its bonds whole. A small v is a vacancy.", "notes_with_values_in_HSE06_unless_they_name_another_method": ["Some of these results are doubtful; see the notes after them."], "band_gap_eV": {"HSE06": 3.02, "DD-r²SCAN": 4.08, "HISS": 4.04, "r²SCAN": 1.79}, "level_above_valence_band_eV": {"HSE06": 2.17, "DD-r²SCAN": 2.59, "HISS": 2.51, "r²SCAN": 1.37}, "distance_between_the_minima_u½Å": {"HSE06": 2.85, "DD-r²SCAN": 2.98, "HISS": 3.03, "r²SCAN": 2.33}, "longest_move_of_an_atom_Å": {"HSE06": 0.14, "DD-r²SCAN": 0.15, "HISS": 0.15, "r²SCAN": 0.12}, "part_of_each_relaxation_energy_from_ions_beyond_the_cell_eV": 0.26, "states": [{"charge": 2, "net_spin_μB": 0, "structure_in_HSE06": "One Li lies on a 5-fold site of Zn, with 5 O at 1.94 to 2.23 Å. One W lies on a 6-fold site of In, with 6 O at 1.83 to 2.07 Å. Those two atoms are 3.61 Å apart.", "relaxation_energy_eV": {"HSE06": 1.04, "DD-r²SCAN": 1.12, "HISS": 1.17, "r²SCAN": 0.9}, "phonon_energy_meV": {"HSE06": 30, "DD-r²SCAN": 30, "HISS": 31, "r²SCAN": 33}, "Huang_Rhys_factor": {"HSE06": 30.0, "DD-r²SCAN": 32.0, "HISS": 33.0, "r²SCAN": 23.0}}, {"charge": 1, "net_spin_μB": 1, "structure_in_HSE06": "One Li lies on a 5-fold site of Zn, with 5 O at 1.94 to 2.23 Å. One W lies on a 6-fold site of In, with 6 O at 1.85 to 2.08 Å. Those two atoms are 3.62 Å apart.", "relaxation_is_a_rough_one_from_an_extended_curve_in": "r²SCAN", "relaxation_energy_eV": {"HSE06": 1.01, "DD-r²SCAN": 1.12, "HISS": 1.2, "r²SCAN": 0.8}, "phonon_energy_meV": {"HSE06": 28, "DD-r²SCAN": 28, "HISS": 29, "r²SCAN": 31}, "Huang_Rhys_factor": {"HSE06": 30.0, "DD-r²SCAN": 34.0, "HISS": 36.0, "r²SCAN": 21.0}}], "electron_capture": {"reaction": "Li_Zn–W_In(+2) + e⁻ → Li_Zn–W_In(+1)", "centre": "attractive", "energy_released_eV": {"HSE06": 0.85, "DD-r²SCAN": 1.5, "HISS": 1.53, "r²SCAN": 0.42}, "barrier_rests_on_an_extended_curve_in": "DD-r²SCAN and r²SCAN", "barrier_on_the_curves_eV": {"HSE06": 0.01, "DD-r²SCAN": 0.04, "HISS": 0.02, "r²SCAN": 0.05}, "Marcus's_barrier_eV": {"HSE06": 0.01, "DD-r²SCAN": 0.03, "HISS": 0.02, "r²SCAN": 0.05}, "emitted_light_eV": {"DD-r²SCAN": 0.37, "HISS": 0.33}, "absorbed_light_that_frees_the_carrier_eV": {"HSE06": 1.89, "DD-r²SCAN": 2.61, "HISS": 2.7, "r²SCAN": 1.32}, "doubts_on_the_cross_section": "A value over 1.7e-13 cm² passes what s-wave scattering allows at 300 K, so it only shows that the capture is very fast.", "direct_multiphonon_cross_section_at_300_K_cm²": {"HSE06": 5.6e-13, "DD-r²SCAN": 3.3e-13, "HISS": 4.4e-13, "r²SCAN": 7.5e-14}, "its_range_among_the_hybrids_in_decades": 0.2, "in_HSE06": {"coupling_eV_per_u½Å": 0.072, "coupling_taken_at": "Li_Zn–W_In(+1)", "Sommerfeld_factor_at_300_K": 14.0, "coefficient_at_300_K_cm³_per_s": 1.3e-05, "cross_section_cm²": {"150 K": 1.3e-12, "450 K": 3.4e-13}, "its_activation_energy_near_300_K_eV": -0.03}}, "hole_capture": {"reaction": "Li_Zn–W_In(+1) + h⁺ → Li_Zn–W_In(+2)", "centre": "repulsive", "energy_released_eV": {"HSE06": 2.17, "DD-r²SCAN": 2.59, "HISS": 2.51, "r²SCAN": 1.37}, "barrier_on_the_curves_eV": {"r²SCAN": 0.07}, "Marcus's_barrier_eV": {"HSE06": 0.32, "DD-r²SCAN": 0.48, "HISS": 0.37, "r²SCAN": 0.08}, "emitted_light_eV": {"HSE06": 1.13, "DD-r²SCAN": 1.47, "HISS": 1.34, "r²SCAN": 0.47}, "its_width_at_0_K_eV": {"HSE06": 0.46, "DD-r²SCAN": 0.47, "HISS": 0.48}, "absorbed_light_that_frees_the_carrier_eV": {"DD-r²SCAN": 3.71, "HISS": 3.72}, "direct_multiphonon_cross_section_at_300_K_cm²": {"HSE06": 5.6e-23, "DD-r²SCAN": "under 1e-24", "HISS": 4.5e-24, "r²SCAN": 4.6e-20}, "in_HSE06": {"coupling_eV_per_u½Å": 0.0043, "coupling_taken_at": "Li_Zn–W_In(+2)", "Sommerfeld_factor_at_300_K": 0.00055, "coefficient_at_300_K_cm³_per_s": 4.6e-16, "cross_section_cm²": {"150 K": "under 1e-24", "450 K": 9.6e-22}, "its_activation_energy_near_300_K_eV": 0.18}}, "agreement_between_methods": {"the_level_lies": {"in the gap's upper half": "HSE06, DD-r²SCAN, HISS and r²SCAN"}, "the_lower_barrier_on_the_curves_is": {"the electron's": "HSE06, DD-r²SCAN and HISS", "neither, within 0.05 eV or both too high": "r²SCAN"}, "the_electron's_capture_is": {"not inverted": "HSE06 and r²SCAN", "inverted": "DD-r²SCAN and HISS"}, "the_hole's_capture_is": {"inverted": "HSE06, DD-r²SCAN, HISS and r²SCAN"}, "range_of_λ_among_the_hybrids_as_percent_of_its_mean": 15}, "atoms_in_HSE06": {"orbital_that_takes_the_carrier": "By Löwdin's projections at x = 0.5 and one k-point, which can make like atoms differ, it has 65% on W1 (mostly d), and 1% on the half of the atoms that is furthest from the defect.", "bonds_and_near_distances_that_change_most_Å_from_+2_to_+1": ["O2–W1 1.860 → 2.026", "In1–O2 2.437 → 2.293", "Ga1–O2 2.185 → 2.042", "O2–In2 2.428 → 2.301", "O3–W1 1.891 → 1.998", "Ga1–O11 2.011 → 2.113"], "columns": "atom | place at x = 0, in Å from the defect's middle | move to x = 1, in Å | moments at x = 0 and 1, in μB | Bader charges likewise", "nearest_atoms": ["Li1 | -0.01 -0.94 1.54 | 0.00 0.01 -0.05 | 0.00 0.00 | 0.90 0.90", "W1 | 0.01 0.94 -1.54 | -0.03 -0.01 -0.07 | 0.00 0.78 | 3.24 2.90", "O1 | -0.05 -0.67 -0.67 | 0.01 -0.01 -0.05 | 0.00 -0.01 | -1.19 -1.23", "O2 | 1.37 1.78 -0.58 | 0.12 0.04 -0.01 | 0.00 0.03 | -1.23 -1.31", "O3 | -1.46 1.76 -0.69 | -0.09 0.05 -0.01 | 0.00 0.04 | -1.24 -1.29", "O4 | 1.69 -1.86 1.71 | 0.00 0.01 0.00 | 0.00 0.00 | -1.37 -1.37", "O5 | 0.05 0.98 1.80 | -0.01 0.01 -0.03 | 0.00 0.00 | -1.36 -1.36", "O6 | 1.42 0.17 -2.66 | 0.13 -0.04 0.02 | 0.00 0.03 | -1.28 -1.30", "O7 | -1.73 -1.93 1.57 | 0.00 0.01 0.00 | 0.00 0.00 | -1.37 -1.37", "O8 | 0.00 2.65 -2.65 | 0.01 -0.02 0.00 | 0.00 0.00 | -1.30 -1.30", "O9 | -1.45 0.13 -2.76 | -0.09 -0.01 0.00 | 0.00 0.03 | -1.32 -1.32", "O10 | 0.07 -0.91 3.73 | 0.00 0.01 -0.01 | 0.00 0.00 | -1.35 -1.35", "Ga1 | 1.62 1.90 1.59 | -0.01 -0.01 -0.14 | 0.00 0.01 | 1.99 1.99", "In1 | 3.35 0.96 -1.73 | -0.03 0.02 0.06 | 0.00 0.02 | 1.99 1.98", "In2 | 1.65 3.88 -1.75 | 0.02 -0.05 0.07 | 0.00 0.00 | 1.99 1.99", "O11 | 1.66 1.93 3.60 | 0.00 0.00 -0.03 | 0.00 0.00 | -1.34 -1.34"]}, "curves_in_HSE06": {"columns": "x | Q in u½Å | the cell's energy in eV above its own minimum, of Li_Zn–W_In(+2) | of Li_Zn–W_In(+1). Brackets mark a point that the curve leaves out, as one charge's electrons are changing their state there or before it, and a dash one that wasn't obtained.", "points": ["-1.50 | -4.27 | 2.635 | –", "-1.15 | -3.26 | 1.429 | –", "-0.79 | -2.24 | 0.626 | –", "-0.41 | -1.16 | 0.158 | (1.265)", "0.00 | 0.00 | 0.000 | 0.749", "0.25 | 0.71 | 0.053 | 0.432", "0.50 | 1.42 | 0.207 | 0.194", "0.75 | 2.13 | 0.451 | 0.049", "1.00 | 2.85 | 0.782 | 0.000", "1.42 | 4.06 | 1.531 | 0.141", "1.87 | 5.33 | 2.573 | 0.604", "2.33 | 6.62 | 3.879 | 1.407", "2.79 | 7.95 | 5.471 | 2.610"]}, "host_crystal": {"primitive_cell_Å": ["6.6346 0.0248 0.0275", "-1.6479 2.8543 0.0000", "1.6985 0.9806 8.6074"], "supercell_matrix": [[-2, -3, 1], [0, 3, -1], [-1, -3, -1]], "nearest_image_Å": 13.2, "means_over_directions_in_r²SCAN": {"optical_permittivity": 4.05, "static_permittivity": 11.9, "mean_longitudinal_optical_phonon_meV": 70}, "masses_of_one_band_and_valley_in_HSE06": {"electron": {"density_of_states": 0.25, "harmonic_mean": 0.25}, "hole": {"density_of_states": 2.1, "harmonic_mean": 1.7}}}, "notes_on_the_results": {"notes_with_values_in_HSE06_unless_they_name_another_method": ["This Li_Zn–W_In(+2) lies 0.18 eV above the lowest that was found at that charge, which lies on site 2 of In's 2 kinds (6 O at a mean 2.19 Å in the crystal). The level between the two charges' lowest states, which needs a change of site, is at 2.35 eV from the valence band's edge."]}, "run_times": ["HSE06 relaxation and search for lower electronic states in our DFT code, 4 runs (168 atoms): 24 to 45 s each on one H100.", "HSE06 in our DFT code: both charges' relaxations, the points of both curves, and the searches for lower electronic states (168 atoms): 242 s on one H100.", "HSE06 relaxation of the perfect supercell, and band edges in the primitive cell, in our DFT code (168 atoms): 20 s on one H200.", "HSE06 electron–phonon couplings with the band edges in our DFT code (168 atoms): 167 s on one H100.", "DD-r²SCAN in our DFT code: both charges' relaxations, the points of both curves, and the searches for lower electronic states (168 atoms): 309 s on one H100.", "DD-r²SCAN relaxation of the perfect supercell, and band edges in the primitive cell, in our DFT code (168 atoms): 27 s on one H200.", "HISS in our DFT code: both charges' relaxations, the points of both curves, and the searches for lower electronic states (168 atoms): 327 s on one H100.", "HISS relaxation of the perfect supercell, and band edges in the primitive cell, in our DFT code (168 atoms): 41 s on one H200.", "r²SCAN in our DFT code: both charges' relaxations, the points of both curves, and the searches for lower electronic states (168 atoms): 1,068 s on 32 vCPUs (AMD EPYC 9755).", "r²SCAN relaxation of the perfect supercell, and band edges in the primitive cell, in our DFT code (168 atoms): 18 s on 32 vCPUs (AMD EPYC)."]}